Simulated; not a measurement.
{"what": "Modifying a surface, as before an etch: added S, on bare NiAl(110)", "coverage": "12 S atoms in the cell, which is 13.0 per nm², or 3/2 for each (1×1) cell of the unreconstructed face", "series": "The coverage changes, through 1, 4, 8, 12 and 16 in the cell.", "method": "Plane-wave PAW DFT in our DFT code, with a smooth cutoff centred on 570 eV, a Γ-centred 3×3 mesh, a dipole correction, and Gaussian smearing of 0.2 eV, extrapolated to zero. Slabs and gases were relaxed in r²SCAN+rVV10. RPBE and rev-vdW-DF2 are single points on the r²SCAN+rVV10 structures and lattice, and of those only rev-vdW-DF2 has dispersion. The cell keeps the untreated lattice, so a modified layer can be strained. Energies have no zero-point, thermal or spin–orbit terms, and none is a barrier. Each slab's energy had a search for lower electronic states, spin-polarised ones included. Each gas is the lowest of a few shapes, in each functional's own lowest spin, which needn't be the measured ground state.", "starting_surface": "Al₃₂Ni₃₂, over 92.4 Å². The slab was cut from the bulk crystal, with 4 atomic layers. The lowest 2 are held at the bulk's places.", "search": "Basin hopping with short anneals, on the learned potentials PET-MAD-XS and PET-MAD-S (1.6), which have no spin, tried 14,242 structures, with the added atoms on the surface, in its bonds and beneath it. From the lowest, 200 more were tried on another learned potential. The lowest structures at a neighbouring coverage (after a further search) and with other added elements were also tried here, first on a learned potential. The structure shown was missed by this coverage's own search, and found by a further search from a neighbouring coverage's lowest. The surface's own atoms could move, but none was added or lost. A structure didn't count if a molecule had come off, if two like added atoms had bonded, if one lay among the held atoms, or if it stood over 6 Å above the starting top. DFT calculated 24 of them and relaxed 13, with PET-MAD-S choosing the optimiser's steps. DFT ranked them without spin, apart from the few that had a search for lower states, and then tried 20 of the others again with spin. The lowest in this cell needn't be the real surface's form, nor one that it can reach.", "known_errors": "This kind's check against measurements passed for structures, and missed for energies and levels. In r²SCAN+rVV10, 25 bond lengths of adatoms on metals, Si and Ge were off by a mean 1.3% (0.03 Å), and the commonest site was right in all 30 layers, though for I on Ni(100) the lowest structure was a rebuilt one, and not the measured overlayer. It overbound H, O, Cl and I on metals by a mean 12% of the bond to the free atom (0.41 eV in 14 cases, against a mark of 8%), and by 28% in the four with a halogen. On those 14, rev-vdW-DF2 erred by 12% and RPBE by 5%. They take the lowest calculated coverage, which can be below the measured one. In r²SCAN+rVV10, eight changes of a work function, ionisation energy or electron affinity were off by a mean 38% (0.51 eV, against a mark of 25%), and 11 of 12 measured signs were right. The largest error was 87% (2.6 eV), for O on diamond, where the search found a rebuilt layer that the real surface needn't have. Against nine measured enthalpies of reactions among main-group gases, the bare electronic energies were off by a mean 2% (0.16 eV) in r²SCAN+rVV10, 8% in RPBE, 5% in rev-vdW-DF2 and 2% in HSE06. Against four of tungsten's fluorides, which also lack spin–orbit coupling, r²SCAN+rVV10 overbound by a mean 7% (0.9 eV). Removal energies haven't been checked against measurements, and aren't etch rates. They can jump by several eV between coverages, with how well the hole heals. Of about 1,600 whose remaining atoms another calculation also reached, a fifth were over 10% lower with the rest in its lowest known form. RPBE's removal energies can be far below the others'. In one test each on Si, TiN and HfO₂, relaxing the slabs in RPBE at its own volume raised them by 1, 5 and 19% (up to 0.65 eV), which closed under a fifth of that difference. A second search, twice as hard and from another seed, ended over 0.05 eV a cell above or below the first in 3 of 78 plain overlayers, and in 33 of 76 rebuilt layers. Those 33 differed by a median 3% of the mean reaction energy (0.04 eV), and four by over 10%. On the same structures and one k-point, VASP differed from our DFT code by a mean 0.7% in both 173 reaction energies (0.01 eV) and 100 removal energies (0.03 eV). Lower structures can still have been missed. A rebuilt layer's shift of levels depends on the structure that its search ended in, which all the methods share. In 76 such layers a second search moved it by a mean 22% (0.24 eV) in r²SCAN+rVV10, and by up to 2 eV, with a change of sign. It moved 78 plain overlayers' shifts by a mean 4%, and seven of those by 0.05 to 0.5 eV.", "doubts": ["Some of these results are doubtful; see the notes after them."], "lowest_structure_in_r²SCAN+rVV10": "Back bonds broken in the cell: 33. Added atoms that lie beneath a neighbour: 6. Atoms other than H, N, O, S and halogens that lie over 1.2 Å from the starting places that they best match: 5 Al (up to 3.4 Å; 5 lifted by over 1.5 Å, and at most 2.9) and 3 Ni (up to 3.2 Å). With so many moved, another matching of the atoms could give far fewer broken and new bonds. New bonds among the surface's own atoms: 6 Ni–Ni and 2 Al–Ni.", "reaction_energies_eV (negative is downhill)": [{"reaction": "1/2 S₂(g) → S(surface)", "mean_from_the_starting_surface": {"r²SCAN+rVV10": -2.0, "RPBE": -1.42, "rev-vdW-DF2": -1.91}, "methods_on_its_sign": "they agree", "mean_from_8_to_12_in_the_cell": {"r²SCAN+rVV10": -1.49, "RPBE": -1.04, "rev-vdW-DF2": -1.51}}, {"reaction": "S(g) → S(surface)", "mean_from_the_starting_surface": {"r²SCAN+rVV10": -4.42, "RPBE": -3.76, "rev-vdW-DF2": -4.37}, "methods_on_its_sign": "they agree"}, {"reaction": "H₂S(g) → S(surface) + H₂(g)", "mean_from_the_starting_surface": {"r²SCAN+rVV10": -1.18, "RPBE": -0.66, "rev-vdW-DF2": -1.14}, "methods_on_its_sign": "they agree"}], "taking_off_an_atom": {"about": "The energy to take one atom of the surface into the gas, alone or with ligands from within 5 Å. PET-MAD-S ranked up to 12 unlike atoms that have enough within that reach, mostly with only their own and the nearest others, and DFT relaxed what the easiest of those left behind. That had no further search, so each value is an upper bound on its reaction's energy in this cell. A lone atom was taken from a modified site. Bonds and moves are net changes, since a like atom can drop into the hole. Only these products were tried.", "from_this_surface": [{"leaves_as": "Ni(g)", "its_unpaired_electrons_in_r²SCAN+rVV10": 2, "energy_eV": {"r²SCAN+rVV10": 5.02, "RPBE": 4.22, "rev-vdW-DF2": 5.08}, "methods_on_the_sign": "they agree", "bonds_cut": {"Al–Ni": 2, "Ni–Ni": 1, "Ni–S": 3}, "net_bonds_gained_by_the_rest": {"Ni–S": 1, "Al–Ni": -1}, "atoms_tried": 5, "largest_move_of_the_rest_Å": 0.47}], "from_the_starting_surface": [{"leaves_as": "Ni(g)", "its_unpaired_electrons_in_r²SCAN+rVV10": 2, "energy_eV": {"r²SCAN+rVV10": 5.87, "RPBE": 5.21, "rev-vdW-DF2": 5.91}, "methods_on_the_sign": "they agree", "bonds_cut": {"Al–Ni": 6}, "atoms_tried": 1, "largest_move_of_the_rest_Å": 0.11}]}, "the_modified_layer": {"about": "All in r²SCAN+rVV10, as means over each group. For the surface's own atoms, two numbers are the values before and after the modification. Bonds are judged by distance. A back bond joins two of the starting surface's atoms, other than H and terminal groups, and counts as broken once it's 25% longer or another atom has gone into it. ICOHP (more negative for a stronger covalent bond, and not a bond energy) and the bond order ICOBI come from our DFT code's own, still provisional projection, and compare only between bonds of the same elements. Bader's charges are left out where their basins are in doubt. Löwdin's depend on the projection, and show only trends.", "added_atoms": [{"atoms": "2 S, bonded to 3 Al", "height_over_those_Å": 1.22, "Bader_charge_e": -1.56, "Löwdin_charge_e": -0.3, "S–Al": {"length_Å": 2.307, "range_Å": [2.26, 2.39], "ICOHP_eV": -4.85, "ICOBI": 0.67}}, {"atoms": "2 S, bonded to 2 Al", "height_over_those_Å": 1.27, "Bader_charge_e": -1.51, "Löwdin_charge_e": -0.38, "S–Al": {"length_Å": 2.174, "ICOHP_eV": -6.6, "ICOBI": 0.97}}, {"atoms": "2 S, bonded to 1 Al and 3 Ni, with at least one of those over 0.6 Å above it", "height_over_those_Å": 0.58, "Bader_charge_e": -1.04, "Löwdin_charge_e": -0.38, "S–Ni": {"length_Å": 2.269, "range_Å": [2.15, 2.5], "ICOHP_eV": -1.97, "ICOBI": 0.28}, "S–Al": {"length_Å": 2.277, "ICOHP_eV": -5.23, "ICOBI": 0.68}}, {"atoms": "1 S, bonded to 3 Al and 1 Ni, with at least one of those over 0.6 Å above it", "height_over_those_Å": 0.22, "Bader_charge_e": -1.53, "Löwdin_charge_e": -0.28, "S–Ni": {"length_Å": 2.326, "ICOHP_eV": -1.24, "ICOBI": 0.17}, "S–Al": {"length_Å": 2.379, "range_Å": [2.32, 2.49], "ICOHP_eV": -4.0, "ICOBI": 0.54}}, {"atoms": "1 S, bonded to 1 Al and 4 Ni, with at least one of those over 0.6 Å above it", "height_over_those_Å": 0.14, "Bader_charge_e": -1.07, "Löwdin_charge_e": -0.35, "S–Ni": {"length_Å": 2.287, "ICOHP_eV": -1.74, "ICOBI": 0.23}, "S–Al": {"length_Å": 2.315, "ICOHP_eV": -4.99, "ICOBI": 0.63}}, {"atoms": "1 S, bonded to 2 Al and 2 Ni", "height_over_those_Å": 1.36, "Bader_charge_e": -1.22, "Löwdin_charge_e": -0.25, "S–Ni": {"length_Å": 2.309, "ICOHP_eV": -1.47, "ICOBI": 0.26}, "S–Al": {"length_Å": 2.309, "range_Å": [2.23, 2.38], "ICOHP_eV": -5.18, "ICOBI": 0.69}}, {"atoms": "1 S, bonded to 3 Al, with at least one of those over 0.6 Å above it", "height_over_those_Å": 0.3, "Bader_charge_e": -1.55, "Löwdin_charge_e": -0.32, "S–Al": {"length_Å": 2.305, "range_Å": [2.27, 2.33], "ICOHP_eV": -4.85, "ICOBI": 0.64}}, {"atoms": "1 S, bonded to 2 Al and 2 Ni, with at least one of those over 0.6 Å above it", "height_over_those_Å": 0.71, "Bader_charge_e": -1.3, "Löwdin_charge_e": -0.37, "S–Ni": {"length_Å": 2.348, "range_Å": [2.25, 2.45], "ICOHP_eV": -1.69, "ICOBI": 0.24}, "S–Al": {"length_Å": 2.331, "ICOHP_eV": -4.68, "ICOBI": 0.67}}, {"atoms": "1 S, bonded to 1 Al and 3 Ni", "height_over_those_Å": 1.13, "Bader_charge_e": -1.04, "Löwdin_charge_e": -0.28, "S–Ni": {"length_Å": 2.315, "range_Å": [2.23, 2.45], "ICOHP_eV": -1.55, "ICOBI": 0.23}, "S–Al": {"length_Å": 2.296, "ICOHP_eV": -5.14, "ICOBI": 0.64}}], "lowest_and_highest_added_atom_over_the_starting_top_Å": [-0.44, 4.18], "mean_distance_to_the_nearest_like_added_atom_Å": {"S": 3.37}, "the_surface's_atoms": [{"atoms": "3 Al, bonded to 1 S of the added atoms", "rise_Å": -0.13, "Bader_charge_e": [1.68, 1.97], "change_of_Löwdin_charge_e": 0.2, "back_bonds_an_atom": {"before": 6.7, "kept": 5.3, "broken": 1.3, "new": {"Ni": 0.3}}, "kept_back_bonds": {"to": "Ni", "length_Å": [2.498, 2.462], "ICOHP_eV": [-1.34, -1.42], "ICOBI": [0.212, 0.229]}}, {"atoms": "1 Al, bonded to 2 S of the added atoms", "rise_Å": 0.07, "Bader_charge_e": [1.51, 2.03], "change_of_Löwdin_charge_e": 0.28, "back_bonds_an_atom": {"before": 6.0, "kept": 5.0, "broken": 1.0}, "kept_back_bonds": {"to": "Ni", "length_Å": [2.513, 2.527], "ICOHP_eV": [-1.38, -1.44], "ICOBI": [0.234, 0.234]}}, {"atoms": "1 lifted Al, bonded to 3 S of the added atoms", "rise_Å": 2.08, "Bader_charge_e": [1.51, 2.17], "change_of_Löwdin_charge_e": 0.58, "back_bonds_an_atom": {"before": 6.0, "kept": 3.0, "broken": 3.0}, "kept_back_bonds": {"to": "Ni", "length_Å": [2.482, 2.563], "ICOHP_eV": [-1.63, -1.45], "ICOBI": [0.281, 0.245]}}, {"atoms": "4 lifted Al, bonded to 4 S of the added atoms", "rise_Å": 2.58, "Bader_charge_e": [1.51, 2.35], "change_of_Löwdin_charge_e": 0.94, "back_bonds_an_atom": {"before": 6.0, "kept": 0.2, "broken": 5.8}, "kept_back_bonds": {"to": "Ni", "length_Å": [2.483, 2.965], "ICOHP_eV": [-1.62, -0.35], "ICOBI": [0.28, 0.053]}}, {"atoms": "5 Ni, bonded to 1 S of the added atoms", "rise_Å": 0.05, "Bader_charge_e": [-1.77, -0.99], "change_of_Löwdin_charge_e": 0.0, "back_bonds_an_atom": {"before": 7.2, "kept": 5.2, "broken": 2.0, "new": {"Ni": 1.6, "Al": 0.2}}, "kept_back_bonds": {"to": "Al", "length_Å": [2.465, 2.521], "ICOHP_eV": [-1.33, -1.31], "ICOBI": [0.195, 0.2]}}, {"atoms": "5 Ni, bonded to 2 S of the added atoms", "rise_Å": 0.14, "Bader_charge_e": [-1.81, -0.62], "change_of_Löwdin_charge_e": 0.0, "back_bonds_an_atom": {"before": 6.0, "kept": 3.6, "broken": 2.4, "new": {"Ni": 1.8}}, "kept_back_bonds": {"to": "Al", "length_Å": [2.431, 2.513], "ICOHP_eV": [-1.53, -1.46], "ICOBI": [0.254, 0.248]}}, {"atoms": "1 Ni, bonded to 3 S of the added atoms", "rise_Å": 0.38, "Bader_charge_e": [-1.81, 0.01], "change_of_Löwdin_charge_e": 0.1, "size_of_the_Hirshfeld_moment_μB": [0, 0.56], "back_bonds_an_atom": {"before": 6.0, "kept": 1.0, "broken": 5.0, "new": {"Al": 1.0, "Ni": 1.0}}, "kept_back_bonds": {"to": "Al", "length_Å": [2.483, 2.527], "ICOHP_eV": [-1.62, -1.43], "ICOBI": [0.28, 0.271]}}], "broken_back_bonds_in_the_cell": 33, "the_cell's_net_and_summed_absolute_moments_μB": {"after": [0.99, 1.1]}}, "levels_eV": {"work_function_before_and_after": {"r²SCAN+rVV10": [4.87, 5.48], "RPBE": [4.62, 5.25], "rev-vdW-DF2": [4.89, 5.51]}, "its_change": {"r²SCAN+rVV10": 0.6, "RPBE": 0.62, "rev-vdW-DF2": 0.63}}, "other_structures": {"others_that_r²SCAN+rVV10_relaxed_to_within_0.01_to_0.2_eV_a_cell": 4, "some_with_other_sites_or_bonds (which needn't be the next lowest)": [{"r²SCAN+rVV10_energy_above_this_one_eV_a_cell": 0.13, "added_atoms": "3 S bonded to 3 Al; 2 S bonded to 1 Al and 4 Ni, with at least one of those over 0.6 Å above it; 2 S bonded to 2 Al; 2 S bonded to 2 Al and 2 Ni, with at least one of those over 0.6 Å above it; 1 S bonded to 2 Al and 1 Ni; 1 S bonded to 2 Al and 4 Ni, with at least one of those over 0.6 Å above it; 1 S bonded to 3 Al and 1 Ni, with at least one of those over 0.6 Å above it. Broken bonds of the surface's own: 38. New ones: 13."}, {"r²SCAN+rVV10_energy_above_this_one_eV_a_cell": 0.2, "added_atoms": "2 S bonded to 1 Al and 4 Ni; 2 S bonded to 2 Al; 2 S bonded to 2 Al and 3 Ni, with at least one of those over 0.6 Å above it; 2 S bonded to 3 Al; 1 S bonded to 1 Al and 3 Ni, with at least one of those over 0.6 Å above it; 1 S bonded to 2 Al and 1 Ni, with at least one of those over 0.6 Å above it; 1 S bonded to 2 Al and 2 Ni; 1 S bonded to 3 Al, with at least one of those over 0.6 Å above it. Broken bonds of the surface's own: 30. New ones: 9."}, {"r²SCAN+rVV10_energy_above_this_one_eV_a_cell": 0.26, "added_atoms": "3 S bonded to 2 Al and 3 Ni, with at least one of those over 0.6 Å above it; 2 S bonded to 2 Al; 2 S bonded to 3 Al; 1 S bonded to 2 Al and 1 Ni, with at least one of those over 0.6 Å above it; 1 S bonded to 2 Al and 2 Ni; 1 S bonded to 2 Al and 2 Ni, with at least one of those over 0.6 Å above it; 1 S bonded to 3 Al, with at least one of those over 0.6 Å above it; 1 S bonded to 4 Ni. Broken bonds of the surface's own: 31. New ones: 9."}]}, "structure": {"about": "Relaxed in r²SCAN+rVV10, in Cartesian Å, and without its 32 deepest atoms.", "cell": [[11.43, 0.0, 0.0], [-5.715, 8.082, 0.0], [0.0, 0.0, 26.0]], "added": ["S 4.52 7.66 12.32", "S 7.47 5.23 11.97", "S -1.52 8.06 11.64", "S 7.30 1.79 11.57", "S 1.54 6.83 10.08", "S -1.54 4.36 9.95", "S 4.74 4.78 9.83", "S -4.30 7.65 9.62", "S 1.68 3.48 9.48", "S 9.60 1.25 8.91", "S 5.41 1.66 8.38", "S -1.46 6.55 7.70"], "others": ["Al 5.77 6.41 11.06", "Al 8.84 0.27 10.80", "Al -2.45 6.36 10.67", "Al 5.85 0.51 10.33", "Al 7.67 3.63 10.21", "Ni 6.10 3.85 8.38", "Ni 3.65 3.13 8.32", "Al 1.92 5.48 8.21", "Ni -2.73 4.48 8.05", "Ni -0.05 3.99 8.04", "Ni 7.63 2.00 8.04", "Al 6.89 6.03 7.97", "Al 1.48 1.89 7.92", "Ni 2.92 7.69 7.92", "Ni 11.35 0.09 7.91", "Ni 4.37 5.70 7.90", "Ni 0.06 6.00 6.17", "Al 7.19 3.97 6.13", "Ni 5.67 2.00 6.13", "Al 4.28 4.08 6.12", "Al 7.15 0.02 6.10", "Al -1.43 3.96 6.04", "Ni -2.89 6.02 6.04", "Al 4.25 0.05 6.03", "Al 4.26 8.03 6.02", "Al 1.40 3.99 6.01", "Ni 0.01 1.98 6.00", "Ni 2.78 6.05 6.00", "Al -4.28 8.08 5.99", "Ni 2.87 2.03 5.96", "Ni 5.74 6.09 5.90", "Ni 8.61 1.97 5.88"]}, "notes_on_the_results": {"doubts": ["It's magnetic in r²SCAN+rVV10 (1.1 μB over all atoms) but hardly or not at all in RPBE, so that may be r²SCAN's known excess of magnetism."]}, "run_times": ["r²SCAN+rVV10 relaxation of the starting surface in our DFT code, with other functionals' single points (64 atoms): 1,199 s on 16 vCPUs (AMD EPYC).", "r²SCAN+rVV10 relaxations of a gas in our DFT code, with other functionals' single points, 5 runs (1 to 3 atoms): 29 to 671 s each on 8 vCPUs (AMD EPYC).", "relaxations with the treatment undone, on the learned potential PET-MAD-S (1.6): 21 s on 32 vCPUs (Intel Xeon).", "r²SCAN+rVV10 relaxations of the surfaces that products leave behind, in our DFT code, with other functionals' single points, 2 runs (63 to 75 atoms): 813 to 2,365 s each on 32 vCPUs (Intel Xeon).", "basin hopping on the learned potentials PET-MAD-XS and PET-MAD-S (1.6), 3 runs (76 atoms): 1,078 to 1,860 s each on 16 vCPUs (AMD EPYC, Intel Xeon).", "random changes to structures, with no calculation: 6 s on 4 vCPUs (Intel Xeon).", "relaxations with a learned potential, and not DFT, 3 runs (76 atoms): 2 to 8 s each on one shared H100.", "r²SCAN+rVV10 relaxations of a coverage's candidates in our DFT code, with other functionals' single points, 4 runs (76 atoms): 1,516 to 8,909 s each on 32 vCPUs (AMD EPYC, AMD EPYC 9755, Intel Xeon)."]}